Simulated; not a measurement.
{"formula": "Sc4AuIn3", "space_group": "P4/mmm", "property": "orbital make-up of the electronic states", "method": {"name": "r²SCAN, with Löwdin's projections of the states", "program": "our DFT code", "known_error": "In our tests on 61 crystals, our DFT code and VASP agreed within 0.05 eV on a centre and 1 point on a share nine times in ten, but another choice of orbitals often changes a share by 10 to 60% of itself, and typically moves a centre by 0.1 eV, or by 0.3 for an early metal's d and 0.7 for a metal's p."}, "notes": ["Our DFT code projects the states on free atoms' orbitals, made orthogonal by Löwdin's method, and our own script averages over energy, so counts and shares are approximate.", "A shell's centre is the mean energy of the middle 80% of its filled states, over all its element's atoms, and its marks are the means around their 10% and 90% points. Its count includes its share of the bonds, so a formally empty shell has one too.", "Energies are from the Fermi level, and states are counted down to −12 eV, or −17 for Sc 3d, In 5s and In 5p. A shell may have gaps between its marks, so its centre is a mean and needn't be a level. Weight in a distant band can pull a mark far out, and the centre too.", "Densities of states are of both spins, and are converged to about 5%, except beside narrow peaks and in dips. Those at the Fermi level are averaged over about 0.1 eV, so beside a steep edge they take in its tail.", "The rest of the states lies in shells that aren't named, such as most elements' outer s, or in no orbital, as between the atoms. Most metals' empty p shells aren't projected on, so their neighbours' counts and shares take in part of that weight.", "The d shell of Sc is wide enough to take in part of the neighbours' states, so its weight in the filled states and at the Fermi level can be too high.", "These states are calculated without spin–orbit coupling, which would split Au 5d and In 5p."], "caution": "The crystal's structure or ground state is in some doubt; see the notes after the results.", "values": {"filled_shells": {"Sc 3d": {"electrons_per_atom": 1.9, "centre_eV": -1.73, "lower_mark_eV": -5.4, "upper_mark_eV": -0.2}, "Au 5d": {"electrons_per_atom": 9.6, "centre_eV": -5.27, "lower_mark_eV": -6.0, "upper_mark_eV": -4.2}, "In 5s": {"electrons_per_atom": 1.2, "centre_eV": -5.95, "lower_mark_eV": -8.0, "upper_mark_eV": -2.9}, "In 5p": {"electrons_per_atom": 2.5, "centre_eV": -2.55, "lower_mark_eV": -6.2, "upper_mark_eV": -0.7}}, "states_at_the_fermi_level_per_eV_per_atom": 0.65, "mean_states_per_eV_per_atom_in_ranges_from_the_fermi_level": {"−1.5 to 0 eV": 0.59, "−0.3 to 0 eV": 0.66, "0 to 0.3 eV": 0.7, "0 to 1.5 eV": 0.91}, "shares_at_the_fermi_level_percent": {"Sc 3d": 74, "In 5p": 12, "Au 5d": 2, "In 5s": 2, "the rest": 10}, "states_at_the_fermi_level_per_eV_per_atom_of_its_element": {"Sc 3d": 0.97, "Au 5d": 0.1, "In 5s": 0.027, "In 5p": 0.21}}, "structure": {"cell": {"a": 3.279, "c": 16.118}, "sites": [["Sc", "2g", 0, 0, 0.1091], ["Sc", "2g", 0, 0, 0.3694], ["Au", "1c", 0.5, 0.5, 0], ["In", "1d", 0.5, 0.5, 0.5], ["In", "2h", 0.5, 0.5, 0.2391]], "relaxed_in": "r²SCAN", "starting_structure": "a calculated one from the Alexandria database"}, "ground_state": {"method": "r²SCAN", "program": "our DFT code", "energy_above_hull_meV_per_atom": 27, "magnetic_order": "antiferromagnetic", "kind_of_order_is_decided_in_this_method": false}, "notes_on_the_results": {"notes": ["Within 1.5 eV of the Fermi level the density of states, per eV and atom and averaged over about 0.1 eV, is highest (1.18) at +1.10 eV. Within 1.5 eV of the Fermi level it is lowest (0.43) at −0.35 eV.", "The remaining notes are on the crystal's structure and ground state.", "The magnetic order is undecided, since the lowest states are too close to rank with confidence. DFT often gives a metal weak moments that the real one lacks, so this one's may not be real."]}, "run_times": {"this_property": ["Our DFT code, r²SCAN single point with density of states (8 atoms, 363 k-points, 1,600-point k-mesh for the density of states, spin-polarised): 53 s on 16 vCPUs (AMD EPYC)."]}}